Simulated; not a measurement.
{"formula": "YAsS4", "space_group": "P-1", "property": "band gap", "method": {"name": "HSE06, without phonons or spin–orbit coupling, but for the values that name the coupling", "program": "dft", "known_error": "In our tests on 150 semiconductors to which it gave 1 to 4 eV, HSE06 missed the measured gap by 0.3 eV on average, and was up to about 1 eV too narrow in ionic ones."}, "notes": ["HSE06's band edges were sought on its k-mesh, at points where the ground state's bands lie at or near their edges, and where its own levels pointed to a narrower gap. So a place that symmetry doesn't fix is usually taken from those bands, and is only rough.", "Coordinates of k are in the reciprocal axes of the conventional cell."], "values": {"band_gap_eV": 2.38, "gap_type": "indirect", "valence_top_at": "near k = (−0.35, 0.03, 0.12)", "conduction_bottom_at": "near k = (0.07, 0.03, 0.24)", "least_direct_gap_eV": 2.44, "least_direct_gap_at": "Γ", "band_gap_with_spin_orbit_eV": 2.38}, "structure": {"cell": {"a": 6.577, "b": 6.656, "c": 6.823, "alpha": 85.2, "beta": 87.94, "gamma": 81.31}, "sites": [["Y", "2i", 0.2066, 0.2015, 0.0695], ["As", "2i", 0.3087, 0.7633, 0.7933], ["S", "2i", 0.079, 0.0348, 0.7386], ["S", "2i", 0.115, 0.5279, 0.7682], ["S", "2i", 0.3991, 0.7744, 0.0984], ["S", "2i", 0.4215, 0.2607, 0.3897]], "relaxed_in": "r²SCAN+rVV10", "starting_structure": "a calculated one from the Alexandria database"}, "ground_state": {"method": "r²SCAN+rVV10", "program": "dft", "energy_above_hull_meV_per_atom": 67, "band_gap_eV": 1.68, "magnetic_order": "none"}, "notes_on_the_results": {"notes": ["Spin–orbit coupling doesn't change the gap in r²SCAN on this structure, and so is taken not to change HSE06's."]}, "run_times": {"this_property": ["HSE06 single point with band energies (12 atoms, 36 k-points, bands at 7 k-points): 16 s on 16 vCPUs (AMD EPYC).", "r²SCAN single point (12 atoms, 36 k-points): 11 s on 4 vCPUs (AMD EPYC).", "r²SCAN single point (12 atoms, 144 k-points): 8 s on 16 vCPUs (AMD EPYC).", "r²SCAN single point with band energies (12 atoms, 36 k-points, bands at 147 k-points): 10 s on 16 vCPUs (AMD EPYC).", "r²SCAN single point with band energies, 2 runs (12 atoms, 36 k-points): 11 s (bands at 31 k-points) and 12 s (bands at 30 k-points) on 4 vCPUs (AMD EPYC).", "r²SCAN+SOC single point with band energies (12 atoms, 36 k-points, with a search for the band edges over many further k-points): 15 s on 16 vCPUs (AMD EPYC).", "Together these used 15 vCPU-minutes.", "Of these, the runs added for a study of the band edges with spin–orbit coupling (methods run: r²SCAN, r²SCAN+SOC) used 11 vCPU-minutes.", "A calculation may also rest on runs that weren't added for it."]}}